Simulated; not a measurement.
{"formula": "C6H15NO8", "space_group": "P2_1", "property": "large polarons", "method": {"name": "r²SCAN+rVV10, by Fröhlich's model and Feynman's solution of it, from the band masses, the Born charges and the vibrations at Γ, with the response to a field in r²SCAN", "program": "dft", "known_error": "In our tests on six simple semiconductors and halides, the electrons' coupling lay within 20% of the value that follows from measurements in five (listed by Devreese, arXiv:cond-mat/0004497) and was half of it in CuCl (whose measured phonon we took from memory), and holes, edges of d or f bands and compounds of Pb, Bi or Po weren't tested."}, "notes": ["Masses are in electron masses, at the polar phonons' energy from each band edge, and α is the Fröhlich coupling. The model leaves out short-range forces, which can trap a carrier whatever its α.", "Here k is in the reciprocal vectors of the cell that is given.", "The remaining notes are on the crystal's structure and ground state.", "The gap in r²SCAN+rVV10 is typically 20 to 30% too narrow, by our tests."], "caution": "Some of these results are doubtful; see the notes after them.", "structure": {"cell": {"a": 7.382, "b": 7.473, "c": 8.617, "beta": 92.51}, "sites": [["C", "2a", 0.1552, 0, 0.3379], ["C", "2a", 0.2048, 0.1892, 0.2868], ["C", "2a", 0.2917, 0.71, 0.4223], ["C", "2a", 0.2959, 0.6433, 0.9377], ["C", "2a", 0.334, 0.9024, 0.3793], ["C", "2a", 0.3259, 0.8352, 0.8891], ["H", "2a", 0.0552, 0.3545, 0.7391], ["H", "2a", 0.0133, 0.6359, 0.9548], ["H", "2a", 0.0755, 0.0111, 0.4417], ["H", "2a", 0.1252, 0.7165, 0.1127], ["H", "2a", 0.1277, 0.4953, 0.0768], ["H", "2a", 0.1889, 0.8223, 0.6884], ["H", "2a", 0.2457, 0.2467, 0.582], ["H", "2a", 0.2243, 0.116, 0.7263], ["H", "2a", 0.2849, 0.5557, 0.837], ["H", "2a", 0.3145, 0.4579, 0.3576], ["H", "2a", 0.3257, 0.9233, 0.9901], ["H", "2a", 0.3964, 0.9658, 0.4838], ["H", "2a", 0.4107, 0.6004, 0.0122], ["H", "2a", 0.4601, 0.8414, 0.8395], ["H", "2a", 0.4488, 0.3438, 0.7339], ["O", "2a", 0.0552, 0.9098, 0.2187], ["O", "2a", 0.1746, 0.2408, 0.1516], ["O", "2a", 0.189, 0.9002, 0.7809], ["O", "2a", 0.2081, 0.6739, 0.539], ["O", "2a", 0.2355, 0.2433, 0.6962], ["O", "2a", 0.2807, 0.283, 0.3958], ["O", "2a", 0.3485, 0.5922, 0.3251], ["O", "2a", 0.442, 0.9179, 0.2506], ["N", "2a", 0.1291, 0.6203, 0.0266]], "relaxed_in": "r²SCAN+rVV10", "starting_structure": "a measured one from the Crystallography Open Database"}, "values": {"electron_frohlich_coupling": 9.5, "electron_polaron_binding_meV": null, "electron_polaron_mass_m_e": null, "hole_frohlich_coupling": 12.2, "hole_polaron_binding_meV": null, "hole_polaron_mass_m_e": null, "mean_longitudinal_polar_phonon_meV": 66}, "ground_state": {"method": "r²SCAN+rVV10", "program": "dft", "energy_above_hull_meV_per_atom": 132, "magnetic_order": "none"}, "notes_on_the_results": {"notes": ["ε∞ is 2.40 and ε₀ is 4.39, and 1/ε∞ − 1/ε₀, as a mean over directions, is 0.187. The longitudinal polar modes that screen most lie between 16 and 251 meV. One mean stands for them only roughly.", "Electrons, at the zone-boundary point k = (0, 0, 0.5): the conductivity mass is 6.3, and α uses ⟨√m⟩² = 9.4. Summed over the polar modes, α is 9.50, and with a mean phonon of 63 meV the length √(ħ/2mω) is 2.5 Å. The polaron is bound by 782 meV, and its mass is 2900. With the band's anisotropy, the coupling is taken to add to the polaron's mass as α = 13.27 would in a round band. By direction and band, the masses run from about 2.8 to 58 or more, so one mass stands for them only roughly. The polaron's binding and mass count as no value, since so strongly coupled a carrier may well trap itself and hop, which a large polaron's model doesn't describe.", "Holes, at a point near k = (0, 0.4, 0.5): the conductivity mass is 12, and α uses ⟨√m⟩² = 16. Summed over the polar modes, α is 12.17, and with a mean phonon of 64 meV the length √(ħ/2mω) is 2.0 Å. The polaron is bound by 1190 meV, and its mass is 14000. With the band's anisotropy, the coupling is taken to add to the polaron's mass as α = 16.38 would in a round band. By direction and band, the masses run from about 5.4 to 71 or more, so one mass stands for them only roughly. The polaron's binding and mass count as no value, since so strongly coupled a carrier may well trap itself and hop, which a large polaron's model doesn't describe.", "The remaining notes are on the crystal's structure and ground state.", "Its volume ends 5% smaller than in the measured structure from which it began. The calculation leaves out thermal and zero-point expansion."]}, "run_times": {"this_property": ["r²SCAN+rVV10 finite-difference Γ-point phonons with their ground state (60 atoms, 3×3×3 k-mesh): 31 min on 16 vCPUs (Intel Xeon).", "r²SCAN DFPT permittivity and Born charges with their ground state (60 atoms, 3×3×3 k-mesh, further k-points of its own for the field's response): 32 s on 16 vCPUs (Intel Xeon).", "r²SCAN+rVV10 single point with band energies, 4 runs (60 atoms, 3×3×3 k-mesh): from 18 s (bands at 10 k-points) to 66 s (bands at 196 k-points) on 16 vCPUs (Intel Xeon), summing to 2.9 min.", "Together these used 9.2 vCPU-hours."]}}